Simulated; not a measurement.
{"property": "the formation energy and dipole of a step, from a vicinal face", "crystal": "NiSi₂, in the fluorite structure", "terrace": "(111)", "step": "the A step (close-packed, with a square microfacet)", "vicinal_face": "(223)", "PBEsol_sizes_ang": {"terraces' width": 15.41, "step's period": 3.81, "step's height": 3.11}, "series": ["The A step (close-packed, with a square microfacet) on NiSi₂(111), by the terraces' width", "The A step (close-packed, with a square microfacet) between (111) terraces, on the (223) faces of fluorite crystals, by the crystal"], "method": "Plane-wave PAW DFT in VASP 6.6.1, in r²SCAN+rVV10, PBEsol, RPBE and LDA, with the datasets Si and Ni (made for PBE), a cutoff of 400 eV and 0.3 eV of first-order Methfessel–Paxton smearing, from which the energies are extrapolated to none. In rVV10, b is 11.95. PBEsol relaxed the atoms, keeping their symmetry, until no force passed 0.010 eV/Å, with rough real-space projectors and 14 k-points in the whole zone. Each method's energy is a single point on that structure, stretched to the method's own bulk lattice, on 72 k-points in PBEsol and as dense a mesh in the others. Each slab's energy includes a small correction for the truncation of its Ewald sum. The runs have no spin. There is no spin–orbit, zero-point or thermal term. No reconstruction was tried, though some real faces and edges have one.", "definitions": "A vicinal face is a regular staircase of terraces and steps, each one layer high. The step's energy is the face's energy less that of its terraces, for each period or length of step, so it includes the steps' interaction at this spacing. The terraces' part is read from a straight line through the energies of relaxed flat slabs of 3 to 8 layers, whose single points have 841 k-points, at as many Ni atoms for the area projected on the terrace. That fit, and the mean that gives the terrace's work function, weight the thicker slabs more. A layer is the three atomic planes Si–Ni–Si, and the terrace ends in a whole one. The edge can end at different rows of atoms, and 3 such endings are given, from the lowest in PBEsol up. Each is the one that lacks fewest neighbours for its composition, of those in which each of the layer's planes ends in a whole row. Compositions that are off by 1.5 atoms or more in each period weren't tried, nor edges with a singly bonded atom. No edge with partly filled rows or swapped atoms was tried. An edge with more or less Si has an energy that depends on the chemical potentials. It's given midway between the limits that the pure elements set at 0 K, and at each limit, though other compounds may narrow that range. The dipole is the fall in the work function from the flat terrace's, times the face's area for each period of step and the vacuum's permittivity, and is positive with its positive end outward. Each slab was cut from the bulk crystal with a centre of inversion, so that its two faces are alike, and no atom is held. Lengths are in Å, and atoms are listed from the outermost in. Neighbours are those within 2.80 Å as cut. An atom's move and the mean change in its distances to them are from the slab as cut. Its d centre is the mean energy of its filled d states, relative to the Fermi level.", "known_errors": "This method missed our check against 13 measured step energies, some of which are free energies at high temperature. r²SCAN+rVV10's median error was 17% (PBEsol 11%, LDA 14%, RPBE 41%), within our mark of 20%, but only 61% of clearly different pairs came in the right order, where we asked for 80%. Its eight values on Cu, Ag, Pt and Pb were all within 20%, and two on TiN(100) within 31%. On Nb(110) it was five times the measured value, whose surface probably held oxygen. Its dipoles were 28% under the measured one on Cu(111), and 76% under on Pt(111). In PBEsol tests, steps' energies on Cu(111), Cu(100), Ru(0001), Mo(110) and Ir(111) stayed within ±1.5% in slabs 16 to 24 Å thick. Al's were up to 17% higher at 18 Å than at 24 Å with a denser k-mesh and wider smearing, and their dipoles were up to 3.5 times as large, or of the other sign. From 24 to 36 Å, four of Al's then stayed within ±3%, though their dipoles still moved by 10 to 28%. One on Ir(110) varied by ±9% from 18 to 30 Å, one on Pb(100) by ±10% from 18 to 24 Å, and one on Pb(111) by ±13% from 18 to 36 Å. On wide terraces of Cu and Ag, a k-mesh 1.7 times as dense each way moved them by 1 to 3%. Relaxing in each method moved those on Cu, Ru, Mo and TiN(100) by at most 0.5%. None of 13 steps found a lower structure when shaken in a cell twice as long.", "endings": [{"ending": "the first, in which the atom with fewest neighbours is Si, with 5, and each period has no excess of either element", "step_energy_meV_per_period": {"r²SCAN+rVV10": 717, "PBEsol": 742, "RPBE": 568, "LDA": 775}, "step_energy_meV_per_ang": {"r²SCAN+rVV10": 188.6, "PBEsol": 194.7, "RPBE": 146.8, "LDA": 204.4}, "agreement": "The methods agree on its sign, and their range is 30% of their mean.", "changes_in_PBEsol's_energy_per_period_in_numerical_checks": {"a slab about 13 Å thick in place of 18": "-29 meV (4%)", "a k-mesh about 1.25 times as coarse each way": "-6 meV (1%)", "the two flat slabs of the nearest thicknesses in place of the line through all": "-38 meV (5%)"}, "trial_with_spin": "In r²SCAN+rVV10, on the relaxation's k-mesh and begun with 1 μB on each transition-metal atom, the thinner slab kept no moment over 0.05 μB.", "vicinal_face's_surface_energy_J_per_m2": {"r²SCAN+rVV10": 1.522, "PBEsol": 1.4, "RPBE": 1.024, "LDA": 1.466}, "vicinal_face's_work_function_eV": {"r²SCAN+rVV10": 4.88, "PBEsol": 4.77, "RPBE": 4.63, "LDA": 4.92}, "step_dipole_debye_per_period": {"r²SCAN+rVV10": -0.327, "PBEsol": -0.32, "RPBE": -0.248, "LDA": -0.352}, "change_in_PBEsol's_dipole_on_the_thinner_slab": "-0.020 debye (6%)", "in_PBEsol": {"missing_neighbours_per_period_beyond_the_terraces'": 2.67, "fall_in_the_step's_energy_by_relaxation_meV_per_period": 248, "slab": {"face": "(223)", "atoms": {"Si": 54, "Ni": 27}, "thickness_in_the_terrace's_layers": 5.8, "cell_ang": [[3.813, 0.0, 0.0], [0.0, 15.719, 0.0], [0.0, 0.0, 29.7]], "upper_face's_atoms_that_lack_neighbours": ["Si at 1.91 8.41 23.52; 6 neighbours; moved by +0.00 +0.09 -0.15; bonds -1.8%", "Ni at 1.91 10.69 23.16; 5 neighbours; moved by +0.00 +0.05 -0.19; bonds -3.2%; d centre -2.53 eV", "Si at 1.91 12.97 22.94; 5 neighbours; moved by +0.00 +0.02 -0.09; bonds -2.8%", "Si at 0.00 5.10 22.93; 6 neighbours; moved by +0.00 +0.02 -0.10; bonds -1.9%", "Ni at 0.00 7.38 22.63; 7 neighbours; moved by +0.00 -0.02 -0.07; bonds -0.7%; d centre -3.20 eV", "Si at 0.00 9.75 22.41; 9 neighbours; moved by +0.00 +0.04 +0.04; bonds -0.6%", "Si at 1.91 1.81 22.31; 6 neighbours; moved by +0.00 -0.04 -0.06; bonds -1.8%", "Ni at 1.91 4.12 22.04; 7 neighbours; moved by +0.00 -0.04 +0.00; bonds -0.7%; d centre -3.27 eV", "Si at 0.00 14.25 21.91; 8 neighbours; moved by +0.00 -0.08 +0.20; bonds +1.6%", "Ni at 0.00 0.86 21.41; 7 neighbours; moved by +0.00 -0.06 +0.02; bonds -0.4%; d centre -3.21 eV"]}}}, {"ending": "the second, in which the atom with fewest neighbours is Si, with 5, and each period has 1 more Si atom than the crystal and its terraces would have", "step_energy_meV_per_period": {"r²SCAN+rVV10": 1078, "PBEsol": 942, "RPBE": 902, "LDA": 971}, "step_energy_meV_per_ang": {"r²SCAN+rVV10": 283.7, "PBEsol": 247.1, "RPBE": 233.1, "LDA": 256.0}, "agreement": "The methods agree on its sign, and their range is 18% of their mean.", "step_energy_at_the_Ni-rich_limit_meV_per_period": {"r²SCAN+rVV10": 1350, "PBEsol": 1280, "RPBE": 1137, "LDA": 1316}, "step_energy_at_the_Si-rich_limit_meV_per_period": {"r²SCAN+rVV10": 807, "PBEsol": 604, "RPBE": 668, "LDA": 626}, "changes_in_PBEsol's_energy_per_period_in_numerical_checks": {"a slab about 13 Å thick in place of 18": "-39 meV (4%)", "a k-mesh about 1.25 times as coarse each way": "+0 meV (0%)", "the two flat slabs of the nearest thicknesses in place of the line through all": "-30 meV (3%)"}, "trial_with_spin": "In r²SCAN+rVV10, on the relaxation's k-mesh and begun with 1 μB on each transition-metal atom, the thinner slab kept no moment over 0.05 μB.", "vicinal_face's_surface_energy_J_per_m2": {"r²SCAN+rVV10": 1.619, "PBEsol": 1.453, "RPBE": 1.11, "LDA": 1.519}, "vicinal_face's_work_function_eV": {"r²SCAN+rVV10": 4.76, "PBEsol": 4.65, "RPBE": 4.55, "LDA": 4.78}, "step_dipole_debye_per_period": {"r²SCAN+rVV10": -0.133, "PBEsol": -0.119, "RPBE": -0.107, "LDA": -0.121}, "change_in_PBEsol's_dipole_on_the_thinner_slab": "-0.038 debye (32%)", "in_PBEsol": {"missing_neighbours_per_period_beyond_the_terraces'": 2.67, "fall_in_the_step's_energy_by_relaxation_meV_per_period": 144, "slab": {"face": "(223)", "atoms": {"Si": 54, "Ni": 26}, "thickness_in_the_terrace's_layers": 5.6, "cell_ang": [[3.813, 0.0, 0.0], [0.0, 15.719, 0.0], [0.0, 0.0, 30.3]], "upper_face's_atoms_that_lack_neighbours": ["Si at 0.95 10.07 24.01; 5 neighbours; moved by +0.00 +0.13 -0.29; bonds -3.0%", "Si at 2.86 6.76 23.52; 6 neighbours; moved by +0.00 +0.06 -0.13; bonds -1.9%", "Ni at 2.86 9.05 23.18; 7 neighbours; moved by +0.00 +0.03 -0.14; bonds -0.9%; d centre -3.23 eV", "Si at 2.86 11.44 22.98; 7 neighbours; moved by +0.00 +0.11 -0.01; bonds -1.3%", "Si at 0.95 3.47 22.89; 6 neighbours; moved by +0.00 +0.01 -0.10; bonds -2.0%", "Ni at 0.95 5.77 22.64; 7 neighbours; moved by +0.00 -0.01 -0.03; bonds -0.9%; d centre -3.33 eV", "Si at 2.86 0.19 22.28; 6 neighbours; moved by +0.00 -0.04 -0.06; bonds -1.7%", "Ni at 2.86 2.51 22.00; 7 neighbours; moved by +0.00 -0.04 -0.01; bonds -0.8%; d centre -3.33 eV", "Si at 0.95 12.66 21.77; 8 neighbours; moved by +0.00 -0.06 +0.08; bonds +0.5%", "Ni at 0.95 14.96 21.37; 7 neighbours; moved by +0.00 -0.07 +0.01; bonds -0.7%; d centre -3.25 eV"]}}}, {"ending": "the third, in which the atom with fewest neighbours is Ni, with 4, and each period has 1 fewer Si atom than the crystal and its terraces would have", "step_energy_meV_per_period": {"r²SCAN+rVV10": 1046, "PBEsol": 1064, "RPBE": 721, "LDA": 1132}, "step_energy_meV_per_ang": {"r²SCAN+rVV10": 275.1, "PBEsol": 279.2, "RPBE": 186.2, "LDA": 298.5}, "agreement": "The methods agree on its sign, and their range is 41% of their mean.", "step_energy_at_the_Ni-rich_limit_meV_per_period": {"r²SCAN+rVV10": 774, "PBEsol": 726, "RPBE": 487, "LDA": 787}, "step_energy_at_the_Si-rich_limit_meV_per_period": {"r²SCAN+rVV10": 1317, "PBEsol": 1403, "RPBE": 955, "LDA": 1477}, "changes_in_PBEsol's_energy_per_period_in_numerical_checks": {"a slab about 13 Å thick in place of 18": "-71 meV (7%)", "a k-mesh about 1.25 times as coarse each way": "-4 meV (0%)", "the two flat slabs of the nearest thicknesses in place of the line through all": "-46 meV (4%)"}, "trial_with_spin": "In r²SCAN+rVV10, on the relaxation's k-mesh and begun with 1 μB on each transition-metal atom, the thinner slab kept no moment over 0.05 μB.", "vicinal_face's_surface_energy_J_per_m2": {"r²SCAN+rVV10": 1.61, "PBEsol": 1.486, "RPBE": 1.063, "LDA": 1.562}, "vicinal_face's_work_function_eV": {"r²SCAN+rVV10": 4.63, "PBEsol": 4.54, "RPBE": 4.4, "LDA": 4.7}, "step_dipole_debye_per_period": {"r²SCAN+rVV10": 0.073, "PBEsol": 0.056, "RPBE": 0.133, "LDA": 0.002}, "change_in_PBEsol's_dipole_on_the_thinner_slab": "-0.038 debye (68%)", "in_PBEsol": {"missing_neighbours_per_period_beyond_the_terraces'": 2.67, "fall_in_the_step's_energy_by_relaxation_meV_per_period": 179, "slab": {"face": "(223)", "atoms": {"Ni": 28, "Si": 54}, "thickness_in_the_terrace's_layers": 6.0, "cell_ang": [[3.813, 0.0, 0.0], [0.0, 15.719, 0.0], [0.0, 0.0, 30.3]], "upper_face's_atoms_that_lack_neighbours": ["Si at 0.95 9.91 24.18; 6 neighbours; moved by +0.00 -0.03 -0.12; bonds -1.9%", "Ni at 0.95 12.11 23.77; 4 neighbours; moved by +0.00 -0.14 -0.20; bonds -5.2%; d centre -2.37 eV", "Si at 2.86 6.71 23.52; 6 neighbours; moved by +0.00 +0.01 -0.13; bonds -2.3%", "Ni at 2.86 8.97 23.24; 7 neighbours; moved by +0.00 -0.04 -0.09; bonds -1.2%; d centre -3.28 eV", "Si at 2.86 11.32 22.99; 9 neighbours; moved by +0.00 -0.01 +0.00; bonds -0.9%", "Si at 0.95 3.47 22.88; 6 neighbours; moved by +0.00 +0.00 -0.12; bonds -2.2%", "Ni at 0.95 5.75 22.63; 7 neighbours; moved by +0.00 -0.03 -0.04; bonds -1.1%; d centre -3.36 eV", "Si at 2.86 0.22 22.25; 6 neighbours; moved by +0.00 -0.01 -0.09; bonds -1.8%", "Ni at 2.86 2.52 21.98; 7 neighbours; moved by +0.00 -0.02 -0.04; bonds -1.1%; d centre -3.37 eV", "Si at 0.95 12.72 21.66; 9 neighbours; moved by +0.00 +0.01 -0.03; bonds -0.5%", "Ni at 0.95 15.01 21.33; 7 neighbours; moved by +0.00 -0.02 -0.03; bonds -1.1%; d centre -3.35 eV"]}}}], "terrace's_surface_energy_J_per_m2": {"r²SCAN+rVV10": 1.356, "PBEsol": 1.226, "RPBE": 0.894, "LDA": 1.282}, "terrace's_work_function_eV": {"r²SCAN+rVV10": 4.68, "PBEsol": 4.57, "RPBE": 4.48, "LDA": 4.7}, "crystal's_formation_energy_eV_per_formula_unit": {"r²SCAN+rVV10": -1.09, "PBEsol": -1.35, "RPBE": -0.94, "LDA": -1.38}, "bulk_lattices_ang": {"r²SCAN+rVV10": {"a": 5.376}, "PBEsol": {"a": 5.392}, "RPBE": {"a": 5.476}, "LDA": {"a": 5.363}}, "doubts": ["Some of these results are doubtful; see the notes after them."], "notes_on_the_results": {"doubts": ["Of the second ending: The thinner slab moves PBEsol's dipole of -0.119 debye by 0.038, so the dipoles are only rough.", "Of the third ending: The thinner slab moves PBEsol's dipole of 0.056 debye by 0.038, so the dipoles are only rough."]}, "run_times": ["r²SCAN+rVV10 fit of a bulk lattice, in VASP, 3 runs (1 to 3 atoms): 257 to 470 s each on 16 vCPUs (AMD EPYC).", "PBEsol fit of a bulk lattice, in VASP, 3 runs (1 to 3 atoms): 43 to 123 s each on 16 vCPUs (AMD EPYC).", "RPBE fit of a bulk lattice, in VASP, 3 runs (1 to 3 atoms): 58 to 82 s each on 16 vCPUs (AMD EPYC, Intel Xeon).", "LDA fit of a bulk lattice, in VASP, 3 runs (1 to 3 atoms): 60 to 122 s each on 16 vCPUs (AMD EPYC, Intel Xeon).", "PBEsol relaxation of a slab, in VASP, 6 runs (57 to 82 atoms): 578 to 2,385 s each on 32 vCPUs (AMD EPYC).", "r²SCAN+rVV10 single point of a slab, in VASP, 6 runs (57 to 82 atoms): 665 to 6,416 s each on 32 vCPUs (AMD EPYC).", "PBEsol relaxation of a slab, in VASP, 6 runs (9 to 24 atoms): 129 to 945 s each on 16 vCPUs (AMD EPYC).", "r²SCAN+rVV10 single point of a slab, in VASP, 7 runs (9 to 24 atoms): 321 to 1,868 s each on 16 vCPUs (AMD EPYC, Intel Xeon).", "PBEsol single point of a slab, in VASP, 9 runs (57 to 82 atoms): 1,277 to 3,137 s each on 32 vCPUs (AMD EPYC).", "PBEsol single point of a slab, in VASP, 6 runs (9 to 24 atoms): 83 to 506 s each on 16 vCPUs (AMD EPYC, Intel Xeon).", "RPBE single point of a slab, in VASP, 3 runs (80 to 82 atoms): 2,949 to 3,520 s each on 32 vCPUs (AMD EPYC).", "RPBE single point of a slab, in VASP, 6 runs (9 to 24 atoms): 113 to 579 s each on 16 vCPUs (AMD EPYC, Intel Xeon).", "LDA single point of a slab, in VASP, 3 runs (80 to 82 atoms): 2,083 to 2,754 s each on 32 vCPUs (AMD EPYC, Intel Xeon).", "LDA single point of a slab, in VASP, 6 runs (9 to 24 atoms): 104 to 566 s each on 16 vCPUs (AMD EPYC)."]}